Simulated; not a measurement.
{"material": "amorphous SiO₂/largely crystalline HfO₂ with an oxide layer of 50% Ba and 50% Mg", "family": "dipole layers between amorphous silica and largely crystalline hafnia", "design": {"dopant": "Ba", "codopant": "Mg", "share": 50}, "added_cations_1e14_per_cm2": {"Ba": 3.63, "Mg": 3.63}, "method": "Learned potentials made this structure. NEP89 quenched the two films, and PET-MAD relaxed them, and then, with every mass set to 25 u, melted the middle of the stack at 5000 K, held it at 3200 K for 4.5 ps, cooled it to 1400 K in 9 ps and then to 100 K, and relaxed it. r²SCAN at 500 eV (PAW, Γ point, dipole correction) then relaxed it for up to 12 steps, towards 0.12 eV/Å. Atoms tagged 0 stayed where the potentials put them, and those tagged 2 moved as one body. The undoped stacks' and crystalline oxides' values were calculated beforehand in the DFT code, with the same PAW files. A threshold shift is the vacuum step of a blank, which is the same stack with a layer of HfO₂, less this stack's.", "check_against_measurements": "This method missed its check: for six elements, differences between mean shifts were 0.32 V off, where 0.25 was allowed and predicting no change gives 0.44. That supports a large change's direction, and not its size. The other quantities are unchecked. No measured shift was compared for Ba.", "limits": "There is no silicon channel, gate metal or fixed charge, and the layer was put at the interface by hand. The potentials have no explicit long-range electrostatics. PET-MAD's energies favour large dipoles more than r²SCAN's do, so it probably exaggerates differences between layers. The slab's free faces can set its gap. The melt's height is fixed by an assumed volume for each oxide, which the added thickness mostly repeats.", "note": "This is one small glass. Its step scatters from glass to glass by 0.6 to 1.2 V, depending on the layer, so only the mean of many is a prediction. A state's shares are as the DFT code divides it among the atoms, and another division would give other shares.", "zero_of_the_shifts": "The blank only adds HfO₂ to HfO₂, which should shift nothing, yet its vacuum step lies 0.26 ± 0.05 V from that of the stack with no layer, for an unknown cause. So the zero of these shifts is unsure by about that much, and those from the blank were mostly more negative than the measured ones.", "threshold_shift_of_all_cells_V": {"mean": -0.983, "standard_error": 0.074, "cells": 128, "mean_from_the_stack_with_no_layer": -0.718}, "r2SCAN": {"vacuum_step_hafnia_less_silica_eV": -0.5, "slab_gap_eV": 3.975, "highest_filled_state_shares": {"O": 0.95, "Si": 0.04, "Hf": 0.0, "Mg": 0.02, "Ba": 0.0}, "lowest_empty_state_shares": {"O": 0.51, "Si": 0.08, "Hf": 0.02, "Mg": 0.16, "Ba": 0.23}, "threshold_shift_V": -0.047, "largest_force_left_eV_per_angstrom": 0.129, "dopants": {"Ba": {"effective_coordination_number": 6.43, "oxygen_bond_angstrom": 2.778, "share_of_its_oxygens_on_Si": 0.56, "share_of_its_oxygens_on_Hf": 0.48}, "Mg": {"effective_coordination_number": 3.53, "oxygen_bond_angstrom": 1.93, "share_of_its_oxygens_on_Si": 0.62, "share_of_its_oxygens_on_Hf": 0.38}}, "Si_O_Si_bridges": 44, "oxygens_on_one_Si": 9, "O_O_bonds": 0}, "structure_from_the_learned_potentials": {"cell_angstrom": [10.5, 10.5, 29.0], "elements": "O O Si Si O O O O O Si O O O Si Si Si O O Si O Si O O Si O Si O Si O O O O O O O Si Si O Si O Si Si Si O O O Si Si O Si O O O O Si O O Si O O O O O O Si O O O O O Si O Hf O O O O Hf Hf Hf O O O O O Hf O Hf O Hf O O O O Hf Hf O O Hf O O O Hf Hf Hf O O O O Hf O O Hf O O Hf Hf O O O O O O O O Hf O Hf O O O O Hf O O O Hf Hf O Hf O O Hf O Mg Ba O O O Mg O Ba O O Ba Mg O Mg O Ba", "tags": "0101110001010011111010110011101101100000001000010100000110111011010100112212122211112121211122221212111212221122211211221221111211121221222112121111111111111111", "positions_angstrom": [[4.548, 9.423, 6.334], [9.837, 3.415, 9.423], [1.286, 8.733, 8.943], [0.795, 2.701, 9.705], [0.231, 1.802, 13.619], [3.692, 0.494, 10.307], [8.358, 1.677, 8.504], [8.595, 7.397, 7.797], [8.01, 4.345, 7.609], [4.63, 6.619, 10.304], [7.079, 8.586, 5.844], [1.97, 3.759, 9.736], [4.397, 6.359, 8.721], [4.321, 5.8, 7.224], [3.819, 8.031, 12.803], [10.22, 0.256, 14.024], [8.545, 8.255, 10.233], [7.27, 7.467, 12.666], [10.368, 5.775, 11.638], [0.946, 1.65, 8.486], [9.366, 7.154, 9.28], [2.76, 8.645, 8.255], [6.038, 1.518, 9.786], [1.54, 1.982, 12.578], [8.089, 6.135, 5.618], [7.242, 4.876, 6.264], [6.233, 6.916, 10.376], [4.307, 1.864, 9.856], [4.427, 9.432, 13.343], [6.336, 0.711, 5.362], [4.084, 7.995, 11.153], [2.238, 3.454, 12.572], [6.229, 2.314, 7.401], [4.68, 6.863, 13.535], [8.627, 0.285, 14.133], [0.662, 1.818, 6.875], [0.393, 9.435, 6.268], [3.767, 2.085, 8.336], [6.037, 2.273, 5.804], [2.039, 2.406, 6.299], [8.977, 3.139, 8.073], [6.831, 1.205, 8.402], [0.9, 8.649, 12.003], [0.237, 0.528, 5.969], [6.647, 10.227, 7.781], [4.456, 2.57, 5.663], [3.451, 2.866, 6.918], [7.165, 8.035, 11.127], [1.895, 8.942, 5.826], [2.741, 4.255, 11.147], [9.952, 2.892, 6.79], [6.951, 3.549, 5.292], [3.434, 4.455, 7.2], [9.718, 8.455, 5.675], [8.378, 7.651, 6.21], [4.064, 3.113, 10.824], [1.415, 5.417, 11.405], [3.227, 8.516, 6.681], [6.619, 9.539, 11.261], [9.674, 4.913, 12.823], [0.024, 9.882, 12.602], [3.613, 6.975, 6.354], [2.539, 0.83, 12.946], [3.875, 5.487, 11.133], [6.135, 9.835, 6.283], [9.355, 5.855, 10.277], [0.512, 7.299, 9.119], [6.595, 7.454, 15.277], [0.296, 9.447, 7.881], [5.799, 5.492, 6.658], [6.382, 6.751, 13.835], [1.327, 9.194, 10.51], [1.539, 0.161, 22.178], [5.374, 8.915, 21.699], [9.401, 7.031, 19.347], [0.17, 0.165, 23.651], [1.326, 7.276, 20.038], [9.376, 1.911, 23.279], [1.538, 7.161, 22.177], [9.376, 8.909, 23.281], [9.171, 0.126, 19.965], [9.166, 1.638, 17.875], [4.498, 6.804, 18.617], [6.574, 5.169, 13.952], [5.419, 7.164, 23.657], [8.527, 6.969, 17.455], [8.23, 0.161, 23.707], [5.8, 5.442, 19.5], [2.65, 1.911, 21.895], [0.068, 5.297, 19.519], [1.242, 0.122, 20.001], [9.372, 3.6, 19.521], [0.171, 7.164, 23.652], [8.23, 3.662, 23.705], [4.123, 8.91, 23.282], [6.787, 7.161, 22.183], [3.53, 9.137, 18.987], [0.123, 5.417, 21.694], [2.492, 0.141, 18.003], [7.898, 1.911, 21.895], [4.452, 3.995, 18.959], [6.365, 9.327, 17.81], [8.291, 3.526, 17.643], [1.538, 3.661, 22.178], [5.41, 8.773, 19.437], [8.23, 7.16, 23.708], [5.419, 0.163, 23.656], [7.899, 5.412, 21.894], [1.768, 5.365, 18.385], [5.463, 2.14, 19.532], [7.901, 8.91, 21.895], [5.419, 3.663, 23.657], [4.122, 5.411, 23.283], [9.619, 5.19, 17.652], [1.35, 3.52, 20.056], [4.123, 1.91, 23.284], [7.862, 0.185, 18.453], [6.611, 7.235, 20.067], [0.124, 8.916, 21.695], [5.372, 5.416, 21.7], [3.325, 10.411, 16.285], [0.17, 3.662, 23.65], [2.978, 3.662, 23.705], [6.675, 1.975, 17.949], [1.29, 1.852, 17.97], [10.461, 1.829, 19.551], [0.719, 10.049, 15.077], [6.788, 0.16, 22.184], [6.357, 0.194, 19.992], [6.996, 5.356, 17.841], [6.686, 3.687, 20.106], [2.978, 0.161, 23.706], [2.532, 7.307, 18.3], [0.123, 1.916, 21.693], [2.652, 8.912, 21.891], [8.941, 9.028, 17.93], [9.375, 5.411, 23.28], [6.787, 3.662, 22.183], [5.372, 1.916, 21.699], [2.61, 3.42, 18.284], [1.144, 8.956, 17.951], [2.977, 7.161, 23.705], [10.362, 8.911, 19.571], [2.651, 5.412, 21.893], [4.75, 9.996, 11.398], [0.706, 4.954, 15.375], [8.579, 3.656, 15.74], [3.719, 1.564, 18.813], [2.196, 8.248, 12.991], [2.7, 10.25, 14.469], [2.282, 7.156, 16.352], [4.706, 5.397, 15.994], [9.701, 7.184, 15.972], [2.823, 3.82, 16.423], [6.306, 9.961, 15.189], [8.271, 4.363, 13.988], [10.438, 7.373, 12.088], [0.68, 8.41, 16.095], [0.696, 1.88, 11.109], [8.631, 0.725, 11.304]]}, "structure_after_r2SCAN": {"cell_angstrom": [10.5, 10.5, 29.0], "elements": "O O Si Si O O O O O Si O O O Si Si Si O O Si O Si O O Si O Si O Si O O O O O O O Si Si O Si O Si Si Si O O O Si Si O Si O O O O Si O O Si O O O O O O Si O O O O O Si O Hf O O O O Hf Hf Hf O O O O O Hf O Hf O Hf O O O O Hf Hf O O Hf O O O Hf Hf Hf O O O O Hf O O Hf O O Hf Hf O O O O O O O O Hf O Hf O O O O Hf O O O Hf Hf O Hf O O Hf O Mg Ba O O O Mg O Ba O O Ba Mg O Mg O Ba", "tags": "0101110001010011111010110011101101100000001000010100000110111011010100112212122211112121211122221212111212221122211211221221111211121221222112121111111111111111", "positions_angstrom": [[4.548, 9.423, 6.334], [9.848, 3.426, 9.408], [1.286, 8.733, 8.943], [0.799, 2.714, 9.685], [0.372, 1.774, 13.613], [3.685, 0.422, 10.191], [8.358, 1.677, 8.504], [8.595, 7.397, 7.797], [8.01, 4.345, 7.609], [4.702, 6.568, 10.292], [7.079, 8.586, 5.844], [1.991, 3.75, 9.694], [4.397, 6.359, 8.721], [4.321, 5.8, 7.224], [3.929, 8.002, 12.768], [10.362, 0.221, 14.003], [8.604, 8.276, 10.19], [7.429, 7.573, 12.607], [10.473, 5.777, 11.507], [0.946, 1.65, 8.486], [9.382, 7.154, 9.246], [2.76, 8.645, 8.255], [6.028, 1.51, 9.78], [1.597, 1.99, 12.502], [8.089, 6.135, 5.618], [7.242, 4.876, 6.264], [6.308, 6.867, 10.364], [4.304, 1.814, 9.834], [4.471, 9.46, 13.173], [6.336, 0.711, 5.362], [4.138, 7.925, 11.112], [2.211, 3.505, 12.508], [6.229, 2.314, 7.401], [4.923, 6.96, 13.531], [8.769, 0.22, 14.069], [0.662, 1.818, 6.875], [0.393, 9.435, 6.268], [3.767, 2.085, 8.336], [6.037, 2.273, 5.804], [2.039, 2.406, 6.299], [8.977, 3.139, 8.073], [6.831, 1.205, 8.402], [0.99, 8.604, 11.972], [0.237, 0.528, 5.969], [6.647, 10.227, 7.781], [4.456, 2.57, 5.663], [3.451, 2.866, 6.918], [7.221, 8.04, 11.056], [1.895, 8.942, 5.826], [2.781, 4.258, 11.089], [9.952, 2.892, 6.79], [6.951, 3.549, 5.292], [3.434, 4.455, 7.2], [9.718, 8.455, 5.675], [8.378, 7.651, 6.21], [4.044, 3.042, 10.823], [1.545, 5.508, 11.267], [3.227, 8.516, 6.681], [6.637, 9.529, 11.129], [9.839, 4.806, 12.615], [0.158, 9.856, 12.573], [3.613, 6.975, 6.354], [2.682, 0.902, 12.771], [4.009, 5.406, 11.134], [6.135, 9.835, 6.283], [9.382, 5.845, 10.211], [0.512, 7.299, 9.119], [7.056, 7.145, 15.199], [0.296, 9.447, 7.881], [5.799, 5.492, 6.658], [6.626, 6.684, 13.707], [1.387, 9.184, 10.493], [1.74, -0.13, 21.63], [5.575, 8.624, 21.15], [9.573, 6.763, 18.767], [0.371, -0.126, 23.102], [1.507, 6.955, 19.495], [9.577, 1.62, 22.73], [1.739, 6.87, 21.628], [9.577, 8.618, 22.732], [9.384, -0.18, 19.434], [9.335, 1.389, 17.387], [4.688, 6.504, 18.114], [6.707, 5.108, 13.525], [5.62, 6.873, 23.109], [8.674, 6.746, 16.787], [8.432, -0.13, 23.158], [5.994, 5.151, 18.974], [2.852, 1.62, 21.346], [0.239, 5.045, 18.947], [1.444, -0.162, 19.468], [9.574, 3.339, 19.022], [0.372, 6.873, 23.103], [8.431, 3.37, 23.157], [4.324, 8.618, 22.734], [6.988, 6.87, 21.635], [3.716, 8.824, 18.51], [0.324, 5.126, 21.145], [2.667, -0.151, 17.579], [8.1, 1.62, 21.346], [4.675, 3.692, 18.359], [6.555, 9.033, 17.341], [8.405, 3.269, 17.199], [1.739, 3.37, 21.629], [5.598, 8.474, 18.943], [8.431, 6.869, 23.159], [5.62, -0.128, 23.107], [8.1, 5.121, 21.346], [1.94, 5.063, 17.788], [5.652, 1.831, 18.991], [8.102, 8.619, 21.346], [5.62, 3.372, 23.109], [4.324, 5.119, 22.735], [9.751, 4.903, 17.104], [1.55, 3.245, 19.514], [4.325, 1.619, 22.736], [8.082, -0.108, 17.939], [6.808, 6.938, 19.535], [0.325, 8.624, 21.146], [5.574, 5.125, 21.151], [3.724, 10.23, 15.949], [0.371, 3.371, 23.101], [3.179, 3.371, 23.157], [6.812, 1.621, 17.38], [1.469, 1.555, 17.444], [10.649, 1.559, 19.022], [0.935, 10.002, 14.976], [6.989, -0.131, 21.635], [6.57, -0.093, 19.471], [7.15, 5.061, 17.327], [6.895, 3.375, 19.536], [3.18, -0.13, 23.157], [2.742, 7.009, 17.784], [0.324, 1.625, 21.144], [2.853, 8.62, 21.342], [9.143, 8.761, 17.349], [9.576, 5.12, 22.731], [6.988, 3.37, 21.635], [5.573, 1.625, 21.151], [2.806, 3.104, 17.789], [1.359, 8.636, 17.439], [3.179, 6.87, 23.156], [10.543, 8.588, 19.022], [2.852, 5.12, 21.344], [4.77, 9.937, 11.258], [0.91, 4.615, 14.98], [8.559, 3.354, 15.287], [3.855, 1.281, 18.422], [2.29, 8.169, 12.948], [2.863, 10.31, 14.267], [2.578, 6.892, 15.829], [4.867, 5.016, 15.586], [9.983, 6.904, 15.418], [3.051, 3.41, 15.907], [6.337, 9.892, 14.978], [8.372, 4.246, 13.651], [10.498, 7.352, 12.02], [0.966, 8.117, 15.561], [0.705, 1.885, 11.079], [8.718, 0.597, 11.291]]}, "run_times": ["melt and quench of 2 cells with the learned potential PET-MAD, 64 runs (160 atoms): 2,010 to 4,848 s each on 4 vCPUs (AMD EPYC, Intel Xeon).", "r²SCAN relaxation, 128 runs (160 atoms): 110 to 1,041 s each on 16 vCPUs (AMD EPYC, Intel Xeon).", "HSE06 single point, 4 runs (160 atoms): 398 to 559 s each on 16 vCPUs (AMD EPYC)."]}